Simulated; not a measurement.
{"formula": "Hf4C2Se", "space_group": "R-3m", "property": "optical response and colour of a metal", "method": {"name": "r²SCAN", "program": "dft", "known_error": "In our tests on 21 metals, its reflectance near 633 nm missed the measured one by 4 percentage points in the median, but by 19 to 28 in copper, TiN and AuAl₂, and in an earlier test by 38 in VN."}, "notes": ["The spectrum is that of independent particles, without local fields or spin–orbit coupling. The free electrons' damping isn't calculated, but taken as 0.1 eV. The transitions between bands are smeared by 0.1 eV, and their lifetimes, which would smooth peaks and dips, are left out.", "A reflectance is a flat surface's at normal incidence, and the colour is that of its mirror reflection in daylight. They and ε are means over polarisations. The film is free-standing and has that mean ε, and the sunlight is AM1.5G. The sphere is far smaller than the wavelength, and a value for a range is a mean over photon energy. The dip is the lowest clear local minimum from 390 to 750 nm, and its place is only rough.", "These are the figures of the magnetic order that is given, and can change much with that order. The plasma energy and colour can be far off if the moments are false.", "The lowest plasmon is taken as the first energy at which ε₁ rises through zero with an ε₂ under 2, or under 5 if that zero is sharp. The strongest peak of energy loss can lie far higher. Over 8 eV ε₁ often grazes zero, so the plasmon can be many eV wide, and another zero could have counted. Its energy hasn't been tested against measurement."], "caution": "The crystal's structure or ground state is in some doubt; see the notes after the results.", "structure": {"cell": {"a": 3.374, "c": 34.455}, "sites": [["Hf", "6c", 0, 0, 0.1278], ["Hf", "6c", 0, 0, 0.2759], ["C", "6c", 0, 0, 0.4235], ["Se", "3a", 0, 0, 0]], "relaxed_in": "r²SCAN", "starting_structure": "a guess, made by putting other elements into a known structure and scaling its cell"}, "values": {"unscreened_plasma_energy_of_free_electrons_eV": 2.42, "least_unscreened_plasma_energy_over_polarisations_eV": 1.07, "polarisation_of_plasmon_and_onset": "across c", "lowest_plasmon_eV": 20.12, "interband_onset_eV": null, "reflectance_percent": {"450 nm": 35, "550 nm": 42, "633 nm": 49, "650 nm": 50}, "permittivity_at_633_nm": {"ε1": 1.0, "ε2": 16}, "dip_in_reflectance": {"wavelength_nm": 400, "reflectance_percent": 31}, "interband_ε2": {"0.5 eV": 1.6, "0.75 eV": 12, "1 eV": 31, "1.25 eV": 31, "1.5 eV": 28, "2 eV": 16, "3 eV": 7.8, "5 eV": 11}, "colour_CIELAB": {"L*": 72, "a*": 3, "b*": 10, "C*": 10}, "sunlight_absorbed_by_an_opaque_piece_percent": 51, "daylight_through_a_10_nm_film_percent": 35, "width_of_hyperbolic_range_eV": 0.11, "absorption_of_a_small_sphere_in_water_um2_per_um3": {"400 to 700 nm": 17, "700 to 1350 nm": 4.3}, "mean_interband_ε2_from_800_to_2500_nm": 22}, "ground_state": {"method": "r²SCAN", "program": "dft", "energy_above_hull_meV_per_atom": 51, "magnetic_order": "ferromagnetic", "kind_of_order_is_decided_in_this_method": false}, "notes_on_the_results": {"notes": ["The free electrons' plasma energy is 2.42 eV (2.9 across c and 1.1 along c). The plasmon is given for light polarised across c, where the crystal conducts best. That polarisation's ε₁ first rises through zero at 0.49 eV, but with an ε₂ of 8.6 that is too damped to count as a plasmon. The lowest zero that is sharp, or has little loss, is the plasmon at 20.12 eV.", "Up to 8 eV, the mean ε₂ of the transitions between bands has local peaks of 31 at 1.2 eV and 11 at 4.6 eV. For light polarised across c, the ε₂ of the transitions between bands is already over 1 at 0.3 eV, the lowest energy that is looked at, so no onset is given. A clear window, in which it stays under 1 just above the plasmon, is looked for only where the plasmon lies under 5 eV.", "At 633 nm, by axis, ε is −0.45 + 14i across c and 3.9 + 21i along c. Depending on the polarisation, it reflects 48% across c and 52% along c, a contrast of 3 points by the unrounded values.", "Between 0.5 and 5 eV, a small sphere of it in water absorbs with its most prominent peak at 2.88 eV, where its cross-section for each volume is 21 μm² per μm³ and ε is 3.5 + 9.7i for the polarisation that absorbs most. By 5 eV that cross-section has risen further, to 40. The sphere's plasmon needs ε₁ near −3.5 and a small ε₂.", "From 0.3 eV, the lowest energy that is looked at, to 0.41 eV the crystal is hyperbolic: ε₁ is negative for one polarisation and positive for another, and in both larger in size than ε₂. The loss matters least at 0.30 eV, where ε is −49 + 37i across c and 13 + 5.1i along c. Its upper end is set by the negative ε₁, and just beyond it ε is −14 + 15i across c.", "The remaining notes are on the crystal's structure and ground state.", "The magnetic order is undecided, since the lowest states are too close to rank with confidence. DFT often gives a metal weak moments that the real one lacks, so this one's may not be real."]}, "run_times": {"this_property": ["r²SCAN single point with independent-particle optics (7 atoms, 1,024 k-points, 120 bands, k·p interpolation between the k-points, spin-polarised): 55 s on 16 vCPUs (AMD EPYC)."]}}